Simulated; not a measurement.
{"formula": "Y2CoNiZn", "space_group": "Imm2", "property": "orbital make-up of the electronic states", "method": {"name": "r²SCAN, with Löwdin's projections of the states", "program": "our DFT code", "known_error": "In our tests on 61 crystals, our DFT code and VASP agreed within 0.05 eV on a centre and 1 point on a share nine times in ten, but another choice of orbitals often changes a share by 10 to 60% of itself, and typically moves a centre by 0.1 eV, or by 0.3 for an early metal's d and 0.7 for a metal's p."}, "notes": ["Our DFT code projects the states on free atoms' orbitals, made orthogonal by Löwdin's method, and our own script averages over energy, so counts and shares are approximate.", "A shell's centre is the mean energy of the middle 80% of its filled states, over all its element's atoms, and its marks are the means around their 10% and 90% points. Its count includes its share of the bonds, so a formally empty shell has one too.", "In our tests against measurement (in arXiv:1505.05245 and arXiv:2007.11150), r²SCAN put the d states of Zn and Cd 1.6 to 3.2 eV too high.", "Energies are from the Fermi level, and states are counted down to −12 eV, or −17 for Y 4d and Zn 3d. A shell may have gaps between its marks, so its centre is a mean and needn't be a level. Weight in a distant band can pull a mark far out, and the centre too.", "Densities of states are of both spins, and are converged to about 5%, except beside narrow peaks and in dips. Those at the Fermi level are averaged over about 0.1 eV, so beside a steep edge they take in its tail.", "The rest of the states lies in shells that aren't named, such as most elements' outer s, or in no orbital, as between the atoms. Most metals' empty p shells aren't projected on, so their neighbours' counts and shares take in part of that weight.", "The d shell of Y is wide enough to take in part of the neighbours' states, so its weight in the filled states and at the Fermi level can be too high.", "The remaining notes are on the crystal's structure and ground state.", "r²SCAN puts the magnetic metals Cr, Fe and Co too low in energy beside many of their compounds, so one that has been made can seem unstable, most of all where that element is among its competing phases."], "caution": "The crystal's structure or ground state is in some doubt; see the notes after the results.", "values": {"filled_shells": {"Y 4d": {"electrons_per_atom": 2.3, "centre_eV": -2.05, "lower_mark_eV": -4.5, "upper_mark_eV": -0.4}, "Co 3d": {"electrons_per_atom": 7.9, "centre_eV": -1.81, "lower_mark_eV": -3.0, "upper_mark_eV": -0.7}, "Ni 3d": {"electrons_per_atom": 8.9, "centre_eV": -2.07, "lower_mark_eV": -2.9, "upper_mark_eV": -1.2}, "Zn 3d": {"electrons_per_atom": 9.9, "centre_eV": -7.2, "lower_mark_eV": -7.3, "upper_mark_eV": -7.1}}, "states_at_the_fermi_level_per_eV_per_atom": 0.55, "mean_states_per_eV_per_atom_in_ranges_from_the_fermi_level": {"−1.5 to 0 eV": 0.97, "−0.3 to 0 eV": 0.52, "0 to 0.3 eV": 0.48, "0 to 1.5 eV": 0.82}, "shares_at_the_fermi_level_percent": {"Y 4d": 44, "Co 3d": 19, "Ni 3d": 10, "the rest": 27}, "states_at_the_fermi_level_per_eV_per_atom_of_its_element": {"Y 4d": 0.59, "Co 3d": 0.51, "Ni 3d": 0.28, "Zn 3d": 0.009}}, "structure": {"cell": {"a": 4.237, "b": 8.135, "c": 5.339}, "sites": [["Y", "4d", 0, 0.2917, 0], ["Co", "2a", 0, 0, 0.2939], ["Ni", "2a", 0, 0, 0.7275], ["Zn", "2b", 0, 0.5, 0.5056]], "relaxed_in": "r²SCAN", "starting_structure": "a calculated one from the Open Quantum Materials Database"}, "ground_state": {"method": "r²SCAN", "program": "our DFT code", "energy_above_hull_meV_per_atom": 41, "magnetic_order": "antiferromagnetic"}, "notes_on_the_results": {"notes": ["Within 1.5 eV of the Fermi level the density of states, per eV and atom and averaged over about 0.1 eV, is highest (1.62) at the lower end of that range. Within 1.5 eV of the Fermi level it is lowest (0.43) at +0.15 eV.", "The remaining notes are on the crystal's structure and ground state.", "Only some starts reach its moments, and DFT often gives such a metal moments that the real one lacks, so this one's may not be real.", "A non-collinear magnetic order, of which none was calculated, is likely to be lower."]}, "run_times": {"this_property": ["Our DFT code, r²SCAN single point with density of states (10 atoms, 9×9×9 k-mesh, 17×17×17 k-mesh for the density of states, spin-polarised): 8.5 min on 16 vCPUs (AMD EPYC)."]}}